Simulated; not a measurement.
{"formula": "Pt6SnBi", "space_group": "P4/mmm", "property": "Bader charges", "method": {"name": "r²SCAN, with Bader's analysis of the density", "program": "our DFT code", "known_error": "In our tests on over 100 crystals, our DFT code's and VASP's mean charges of an element differed by 0.01 e in the median, and by about 0.3 e at most, in perchlorates, where our DFT code's match a calculation with all the electrons."}, "notes": ["A Bader charge is not an oxidation state: in a salt it's usually smaller, and in an alloy it also counts how the atoms share the space.", "Our own script averages the atoms' charges, and gives any maximum of the density on a bond between two like atoms of a non-metal or metalloid to those atoms.", "Electrons between the atoms, as in an electride, count as an atom's unless the density has a maximum there.", "The values leave out spin–orbit coupling."], "values": {"mean_charges_e": {"Pt": -0.38, "Sn": 1.27, "Bi": 1.02}, "mean_basin_volumes_Å3": {"Pt": 17.6, "Sn": 13.4, "Bi": 16.9}}, "structure": {"cell": {"a": 4.095, "c": 8.115}, "sites": [["Pt", "1a", 0, 0, 0], ["Pt", "1b", 0, 0, 0.5], ["Pt", "4i", 0, 0.5, 0.2384], ["Sn", "1c", 0.5, 0.5, 0], ["Bi", "1d", 0.5, 0.5, 0.5]], "relaxed_in": "r²SCAN", "starting_structure": "a calculated one from the Alexandria database"}, "ground_state": {"method": "r²SCAN", "program": "our DFT code", "energy_above_hull_meV_per_atom": 99, "magnetic_order": "none"}, "notes_on_the_results": {"notes": ["The remaining notes are on the crystal's structure and ground state.", "Spin–orbit coupling takes the ground state's density of states at the Fermi level from 0.43 to 0.55 per eV per atom."]}, "run_times": {"this_property": ["Our DFT code, r²SCAN single point with Bader charges (8 atoms, 648 k-points): 23 s on 4 vCPUs (Intel Xeon)."]}}